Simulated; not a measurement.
{"formula": "MoO2Br2", "space_group": "Pmm2", "property": "spin–orbit splittings at the band edges", "method": {"name": "r²SCAN with spin–orbit coupling", "program": "dft", "known_error": "In our tests on 11 semiconductors with no atom heavier than tellurium, r²SCAN's split-off energies were typically 5% under the measured ones (in Carrier and Wei, arXiv:cond-mat/0403409), while its gaps are usually too narrow, and its spin splittings have had only one test against measurement (Sakano et al., arXiv:1205.3005)."}, "notes": ["The bands, and so the gap, were made self-consistent with spin–orbit coupling, with no atom moved.", "Coordinates of k are in the reciprocal axes of the conventional cell."], "caution": "The crystal's structure or ground state is in some doubt; see the notes after the results.", "structure": {"cell": {"a": 3.708, "b": 8.442, "c": 3.98}, "sites": [["Mo", "1a", 0, 0, 0], ["O", "1a", 0, 0, 0.4276], ["O", "1c", 0.5, 0, 0.9271], ["Br", "2g", 0, 0.2884, 0.9016]], "relaxed_in": "r²SCAN+rVV10", "starting_structure": "a calculated one from the Alexandria database"}, "values": {"r²SCAN_gap_without_the_coupling_eV": 1.04, "r²SCAN_gap_with_the_coupling_eV": 0.99, "valence_top_at": "zone-boundary point k = (0, 0.5, 0.5)", "conduction_bottom_at": "near k = (0.1, 0.5, 0.01)", "valence_spin_splitting_meV": 0, "valence_spin_splitting_coefficient_α_eV_Å": "under 0.05", "conduction_spin_splitting_meV": 41}, "ground_state": {"method": "r²SCAN+rVV10", "program": "dft", "energy_above_hull_meV_per_atom": 33, "magnetic_order": "none"}, "notes_on_the_results": {"notes": ["Without the coupling, neither edge is a threefold level that lies clear of the other bands, so no split-off energy is given.", "Spins at the valence edge: the band's two branches lie within 1 meV of each other. Near the zone-boundary point k = (0, 0.5, 0.5) they have no splitting that is linear in k, or one with a coefficient under 0.05 eV Å. The fit gives about 0.022, which is too small to be resolved here.", "Spins at the conduction edge: the band's two branches lie 41 meV apart. The edge lies 0.165 Å⁻¹ from the zone-boundary point k = (0, 0.5, 0), where time reversal makes them meet, and 56 meV lower than the band there. That is more than the splitting, so the edge has been moved by something else, and no linear coefficient describes it. Close to that point the band's branches part by 2αk, with α of 0.14 eV Å along [1 0 0] and next to nothing across it, which doesn't count as the edge's.", "The remaining notes are on the crystal's structure and ground state.", "The crystal lies 33 meV per atom above another structure of this formula, one from the Materials Project in space group Cc.", "At its size, the gap in r²SCAN+rVV10 is typically 20 to 40% too narrow, by our tests, and can be under half the real one."]}, "run_times": {"this_property": ["r²SCAN single point, 2 runs (5 atoms): 7 s (72 k-points) and 11 s (294 k-points) on 4 vCPUs (Intel Xeon).", "r²SCAN single point with band energies, 4 runs (5 atoms, 72 k-points): from 8 s (bands at 10 k-points) to 14 s (bands at 122 k-points) on 4 vCPUs (Intel Xeon), summing to 43 s.", "r²SCAN+SOC single point with band energies (5 atoms, 72 k-points, with a search for the band edges over many further k-points): 23 s on 16 vCPUs (Intel Xeon).", "Together these used 10 vCPU-minutes."]}}